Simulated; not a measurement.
{"formula": "Rb2As2P", "space_group": "Fmmm", "property": "orbital make-up of the electronic states", "method": {"name": "r²SCAN+rVV10, with Löwdin's projections of the states", "program": "our DFT code", "known_error": "In our tests on 61 crystals, our DFT code and VASP agreed within 0.05 eV on a centre and 1 point on a share nine times in ten, but another choice of orbitals often changes a share by 10 to 60% of itself, and typically moves a centre by 0.1 eV, or by 0.3 for an early metal's d and 0.7 for a metal's p."}, "notes": ["Our DFT code projects the states on free atoms' orbitals, made orthogonal by Löwdin's method, and our own script averages over energy, so counts and shares are approximate.", "A shell's centre is the mean energy of the middle 80% of its filled states, over all its element's atoms, and its marks are the means around their 10% and 90% points. Its count includes its share of the bonds, so a formally empty shell has one too.", "Energies are from the valence-band top, and states are counted down to −17 eV. A shell may have gaps between its marks, so its centre is a mean and needn't be a level. Weight in a distant band can pull a mark far out, and the centre too.", "The shares of the highest filled and the lowest empty state are means over any states that are degenerate with them. Those within 0.3 eV can differ, since a flatter band nearby can outweigh that state.", "The rest of the states lies in shells that aren't named, such as most elements' outer s, or in no orbital, as between the atoms. Most metals' empty p shells aren't projected on, so their neighbours' counts and shares take in part of that weight.", "These states are calculated without spin–orbit coupling, which would split Rb 4p."], "caution": "The crystal's structure or ground state is in some doubt; see the notes after the results.", "values": {"filled_shells": {"Rb 4p": {"electrons_per_atom": 6.0, "centre_eV": -11.99, "lower_mark_eV": -12.4, "upper_mark_eV": -11.7}, "As 4s": {"electrons_per_atom": 1.7, "centre_eV": -10.83, "lower_mark_eV": -13.7, "upper_mark_eV": -5.5}, "As 4p": {"electrons_per_atom": 3.7, "centre_eV": -2.98, "lower_mark_eV": -8.2, "upper_mark_eV": -0.6}, "P 3p": {"electrons_per_atom": 3.8, "centre_eV": -3.05, "lower_mark_eV": -8.3, "upper_mark_eV": -0.8}}, "shares_within_0.3_eV_of_the_valence_band_top_percent": {"As 4p": 77, "P 3p": 16, "the rest": 7}, "shares_within_0.3_eV_of_the_conduction_band_bottom_percent": {"As 4p": 53, "P 3p": 12, "As 4s": 11, "the rest": 24}, "shares_of_the_highest_filled_state_percent": {"As 4p": 96, "the rest": 4}, "shares_of_the_lowest_empty_state_percent": {"As 4p": 52, "As 4s": 13, "P 3p": 7, "the rest": 28}}, "structure": {"cell": {"a": 8.911, "b": 9.972, "c": 15.076}, "sites": [["Rb", "8f", 0.25, 0.25, 0.25], ["Rb", "8h", 0, 0.2339, 0], ["As", "16n", 0.2222, 0, 0.4206], ["P", "8i", 0, 0, 0.346]], "relaxed_in": "r²SCAN+rVV10", "starting_structure": "a calculated one from the Open Quantum Materials Database"}, "ground_state": {"method": "r²SCAN+rVV10", "program": "our DFT code", "energy_above_hull_meV_per_atom": 19, "magnetic_order": "none"}, "notes_on_the_results": {"notes": ["The highest energy at which Rb 4p holds most of the states is −11.44 eV, and the next band begins 1.20 eV above that.", "The remaining notes are on the crystal's structure and ground state.", "At its size, the gap in r²SCAN+rVV10 is typically 20 to 40% too narrow, by our tests, and can be under half the real one."]}, "run_times": {"this_property": ["Our DFT code, r²SCAN+rVV10 single point with density of states (10 atoms, 5×5×5 k-mesh, 9×9×9 k-mesh for the density of states): 15 s on 16 vCPUs (AMD EPYC)."]}}